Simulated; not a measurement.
{"formula": "Sc4InGaC2", "space_group": "P-6m2", "property": "electric field gradients and quadrupole couplings", "method": {"name": "r²SCAN", "program": "dft", "known_error": "In our tests on 74 crystals, 83 quadrupole couplings of various elements lay typically 10% from the measured ones, and within 25% four times in five, though small ones can be far off."}, "notes": ["The gradients are for atoms at rest. Vzz is the tensor's principal value of largest size. A coupling is the size of eQVzz/h, for the isotope's tabulated quadrupole moment Q (Stone, IAEA, INDC(NDS)-0833, 2021). A site's number counts its element's sites in the structure's order.", "Spin–orbit coupling is left out, which can move the gradients at and beside In. In our tests it moved some heavy elements' by next to nothing, and Bi's in Bi₂Se₃ by over half."], "caution": "Some of these results are doubtful; see the notes after them.", "values": {"sites": {"Sc1": {"Vzz_1e21_V_per_m2": 0.69, "asymmetry": 0.0, "isotope": "45Sc", "quadrupole_coupling_size_MHz": 3.67, "highest_NQR_line_MHz": 0.787}, "Sc2": {"Vzz_1e21_V_per_m2": 1.57, "asymmetry": 0.0, "isotope": "45Sc", "quadrupole_coupling_size_MHz": 8.33, "highest_NQR_line_MHz": 1.79}, "In": {"Vzz_1e21_V_per_m2": -30.0, "asymmetry": 0.0, "isotope": "115In", "quadrupole_coupling_size_MHz": 560, "highest_NQR_line_MHz": 93.4}, "Ga": {"Vzz_1e21_V_per_m2": -21.0, "asymmetry": 0.0, "Vzz_axis": "along c", "isotope": "69Ga", "quadrupole_coupling_size_MHz": 86.7, "highest_NQR_line_MHz": 43.4}, "C": {"Vzz_1e21_V_per_m2": 0.51, "asymmetry": 0.0}}}, "structure": {"cell": {"a": 3.322, "c": 14.976}, "sites": [["Sc", "2g", 0, 0, 0.3416], ["Sc", "2h", "1/3", "2/3", 0.1773], ["In", "1a", 0, 0, 0], ["Ga", "1d", "1/3", "2/3", 0.5], ["C", "2i", "2/3", "1/3", 0.2574]], "relaxed_in": "r²SCAN", "starting_structure": "a calculated one from the Open Quantum Materials Database"}, "ground_state": {"method": "r²SCAN", "program": "dft", "energy_above_hull_meV_per_atom": 52, "magnetic_order": "none"}, "notes_on_the_results": {"notes": ["By Löwdin's projections, Ga's p orbital along the axis of Vzz holds 1.19 electrons, and the two across it 0.59 each on average. These counts move charge from anions to cations, so they compare only between sites with like neighbours, and to about 0.03 electron. In our tests such counts followed large changes of a gradient, but not always those of about 10%.", "At Sc1, Sc2, In and C, a coarser mesh of k-points may change the gradient by up to a quarter, or by 0.04 × 10²¹ V/m² where it is small."]}, "run_times": {"this_property": ["r²SCAN single point with electric field gradients (8 atoms, 3,750 k-points): 15 s on 16 vCPUs (AMD EPYC).", "r²SCAN single point with electric field gradients (8 atoms, 1,805 k-points): 29 s on 4 vCPUs (AMD EPYC).", "r²SCAN single point (8 atoms, 900 k-points): 23 s on 4 vCPUs (AMD EPYC).", "Together these used 7.5 vCPU-minutes."]}}